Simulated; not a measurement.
{"formula": "VPd8", "space_group": "I4/mmm", "property": "magnetic moments under pressure", "method": {"name": "r²SCAN, from cells of slightly less and more volume with the shape and atoms relaxed, at 0 K", "program": "dft", "known_error": "In our tests of r²SCAN on three strongly magnetic metals, the net moment's fall with pressure was within 12% of the measured one in two of them, but three times too small in YFe₂, and in 29 crystals whose d ln m/d ln V was 1 or more, another meta-GGA found no magnetic order in half, and typically differed by a factor of two in the rest."}, "notes": ["The remaining notes are on the crystal's structure and ground state.", "r²SCAN can give a metal moments that are too large, or that the real one lacks, and can choose the wrong order."], "caution": "Some of these results are doubtful; see the notes after them.", "values": {"log_moment_slope_with_log_volume": null, "hydrostatic_bulk_modulus_GPa": 179}, "structure": {"cell": {"a": 8.26, "c": 3.865}, "sites": [["V", "2a", 0, 0, 0], ["Pd", "8h", 0.3379, 0.3379, 0], ["Pd", "8i", 0.3287, 0, 0]], "relaxed_in": "r²SCAN", "starting_structure": "a calculated one from the Alexandria database"}, "ground_state": {"method": "r²SCAN", "program": "dft", "energy_above_hull_meV_per_atom": 0, "magnetic_order": "antiferromagnetic", "kind_of_order_is_decided_in_this_method": false}, "notes_on_the_results": {"notes": ["With 2% less and more volume (steps of 0.02 in ln V), and the shape and atoms relaxed, in the same magnetic order, the pressure changes by +3.76 and −3.41 GPa, which is a bulk modulus of 179 GPa. Each 1% of volume changes a by 0.33% and c by 0.34%.", "The integral of the spin density's size, which is 0.16 μB per atom, changes by −25.23% when squeezed and by +15.02% when stretched. Those make no single slope, as where the spin state changes. The squeezed side alone gives a d ln m/d ln V of 12.61 and the stretched side 7.51, and neither counts as a result.", "The remaining notes are on the crystal's structure and ground state.", "The magnetic order is undecided, since the lowest states are too close to rank with confidence."]}, "run_times": {"this_property": ["r²SCAN relaxation in a fixed cell, 11 runs (18 atoms, 324 k-points, spin-polarised): from 27 s (1 step) to 2.3 min (3 steps) on 16 vCPUs, summing to 13 min."]}}